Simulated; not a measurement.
{"formula": "TiTe2", "space_group": "P6_3mc", "property": "orbital make-up of the electronic states", "method": {"name": "r²SCAN+rVV10, with Löwdin's projections of the states", "program": "our DFT code", "known_error": "In our tests on 61 crystals, our DFT code and VASP agreed within 0.05 eV on a centre and 1 point on a share nine times in ten, but another choice of orbitals often changes a share by 10 to 60% of itself, and typically moves a centre by 0.1 eV, or by 0.3 for an early metal's d and 0.7 for a metal's p."}, "notes": ["Our DFT code projects the states on free atoms' orbitals, made orthogonal by Löwdin's method, and our own script averages over energy, so counts and shares are approximate.", "A shell's centre is the mean energy of the middle 80% of its filled states, over all its element's atoms, and its marks are the means around their 10% and 90% points. Its count includes its share of the bonds, so a formally empty shell has one too.", "Energies are from the Fermi level, and states are counted down to −17 eV. A shell may have gaps between its marks, so its centre is a mean and needn't be a level. Weight in a distant band can pull a mark far out, and the centre too.", "Densities of states are of both spins, and are converged to about 5%, except beside narrow peaks and in dips. Those at the Fermi level are averaged over about 0.1 eV, so beside a steep edge they take in its tail.", "The rest of the states lies in shells that aren't named, such as most elements' outer s, or in no orbital, as between the atoms. Most metals' empty p shells aren't projected on, so their neighbours' counts and shares take in part of that weight.", "These states are calculated without spin–orbit coupling, which would split Te 5p."], "caution": "The crystal's structure or ground state is in some doubt; see the notes after the results.", "structure": {"cell": {"a": 3.771, "c": 13.56}, "sites": [["Ti", "2b", "1/3", "2/3", 0], ["Te", "2a", 0, 0, 0.1264], ["Te", "2b", "1/3", "2/3", 0.3745]], "relaxed_in": "r²SCAN+rVV10", "starting_structure": "a calculated one from the Open Quantum Materials Database"}, "values": {"filled_shells": {"Ti 3d": {"electrons_per_atom": 2.8, "centre_eV": -2.37, "lower_mark_eV": -5.8, "upper_mark_eV": -0.8}, "Te 5s": {"electrons_per_atom": 1.8, "centre_eV": -11.19, "lower_mark_eV": -12.0, "upper_mark_eV": -8.5}, "Te 5p": {"electrons_per_atom": 4.4, "centre_eV": -2.8, "lower_mark_eV": -4.6, "upper_mark_eV": -1.2}}, "states_at_the_fermi_level_per_eV_per_atom": 0.45, "mean_states_per_eV_per_atom_in_ranges_from_the_fermi_level": {"−1.5 to 0 eV": 0.46, "−0.3 to 0 eV": 0.26, "0 to 0.3 eV": 0.58, "0 to 1.5 eV": 1.15}, "shares_at_the_fermi_level_percent": {"Ti 3d": 74, "Te 5p": 21, "Te 5s": 1, "the rest": 4}, "states_at_the_fermi_level_per_eV_per_atom_of_its_element": {"Ti 3d": 1.0, "Te 5s": 0.007, "Te 5p": 0.14}}, "ground_state": {"method": "r²SCAN+rVV10", "program": "our DFT code", "energy_above_hull_meV_per_atom": 7, "magnetic_order": "none"}, "notes_on_the_results": {"notes": ["Within 1.5 eV of the Fermi level the density of states, per eV and atom and averaged over about 0.1 eV, is highest (2.96) at +1.25 eV. Within 1.5 eV of the Fermi level it is lowest (0.20) at −0.20 eV.", "The remaining notes are on the crystal's structure and ground state.", "The crystal's relaxation began in space group Cmc2_1 with 6 atoms in the primitive cell, and ended within 0.03 Å of the higher symmetry of space group P6_3mc.", "The crystal lies 7 meV per atom above another structure of this formula, in space group P-3m1."]}, "run_times": {"this_property": ["Our DFT code, r²SCAN+rVV10 single point with density of states (6 atoms, 363 k-points, 2,000-point k-mesh for the density of states): 9 s on 16 vCPUs (AMD EPYC)."]}}